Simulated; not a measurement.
{"property": "hyperfine couplings of a paramagnetic defect, as ESR and ENDOR would see them", "host": "rock-salt MgO", "formula": "MgO", "defect": "an interstitial H", "symbol": "H_i", "charge": 0, "spin_S": "1/2", "method": "Every coupling is calculated by DFT, and not measured, in the plane-wave PAW program VASP 6.6.1 (a patched build), with the tensors as in Szász, Hornos, Marsman and Gali (Phys. Rev. B 88, 075202). Each is under its method's name: the screened hybrid HSE06; DD-PBE0, an unscreened hybrid with a share of 1/ε∞ = 0.333 of exact exchange (with ε∞ from r²SCAN in our DFT code); the meta-GGA r²SCAN; or the GGA PBEsol. With less exact exchange a trapped carrier tends to spread further. The cell has 160 sites, on r²SCAN's lattice from our DFT code, with the Γ point alone, a cutoff of 405 eV and the PAW files H, Mg_pv and O. The starting structure and the spin came from an earlier search over sites, shapes and spins, in r²SCAN and HSE06 in our DFT code. HSE06 relaxed it at that spin, aiming at forces under 0.05 eV/Å. Each method was then made self-consistent at that one structure and spin, from HSE06's orbitals. The contact term includes VASP's perturbative term for the core's polarisation at O, which VASP finds with a GGA's potential in every method. It leaves out the frozen core's polarisation at Mg. The calculation is scalar-relativistic, with no spin–orbit coupling, and so has no g shift and no orbital term. It has no vibrations either. Nuclear spins, moments and abundances are from EasySpin's table, after Stone (IAEA INDC(NDS)-0658 and 0650).", "lab_check": "For nuclei other than transition-metal guests' own, the method passed its check against 73 measured couplings of 45 centres: HSE06's median error in a coupling's size was 7%, with 65 within 30%. DD-PBE0's was 7%, r²SCAN's 10% and PBEsol's 19%. HSE06's median error in 16 measured quadrupole couplings' sizes was 8%, and 58 of 71 centres had the point group of their source's model. Signs weren't checked, and many of the measured values were read from abstracts or from others' tables. Another 8 measured centres have no finished calculation.", "known_error": "In tests in HSE06 on a few centres, the largest coupling of the atom with the most spin changed by up to 7% in a cell twice as large (5 centres, in SiC, AlN, Si₃N₄ and HfO₂), by up to 3% with a higher cutoff and finer grids (9 centres), and by under 1% when relaxed further (10). In the first two of those tests, weaker couplings changed by up to 11% and 6%. All of those were at the Γ point. For five more centres in smaller cells of InGaZnO₄, In₂O₃ and ZnO, three of them at a mean-value point, the higher cutoff and finer grids changed none by over 4%. In narrower gaps the spin reaches further, and the errors are larger: for Se⁺ in Si, in PBEsol, 512 sites on a mesh changed the nearest Si's coupling by about 20%, and a weaker one by over a factor of two. Each PAW file was tested on a few small radicals or free ions, against all-electron X2C in PySCF in the same functional, with the coupling's operator by our own code. Each isotope below has VASP's error in a for the worst test with s-like spin, and for the worst with pure p or d spin, whose a comes from polarisation alone, where there was such a test. Those errors are percentages of the all-electron HSE06 value, and a positive one lies on the side away from zero. With p or d spin, much of r²SCAN's and PBEsol's difference from HSE06 in a is this error in the core's treatment, so b and the atoms' spins compare the functionals more fairly. The field gradients weren't tested in that way. Quadrupole couplings of B, Zn, Ga, Ge and In may be somewhat off. Searching 61 defects again, with three times the random moves, found a lower state at 7 of their 183 stable charges (4%).", "definitions": "Couplings are for H = S·A·I, with the state's whole spin S, and include the sign of the isotope's magnetic moment. The isotropic part a is the contact term. The axial part b is half of the dipolar principal value of largest size, so an axial tensor has a + 2b along its axis and a − b across it. At g = 2, 28.0 MHz splits a line by 1 mT. Vzz is the electric field gradient's principal value of largest size, and η is |Vxx − Vyy|/|Vzz|. In the methods other than HSE06, b and Vzz are from the principal values whose axes lie nearest to HSE06's. An atom's spin is the net spin, in electrons, of all the space that is nearer to it than to any other atom, so a vacancy's is shared among its neighbours. The parts by angular momentum are those within its PAW sphere, which misses much of a diffuse orbital and can take in some of a neighbour's. Places are in Å from the defect's middle. They and the axes are in the Cartesian frame of the primitive cell below. A small v is a vacancy.", "notes": ["In the search this charge was never the lowest, at any Fermi level in the gap, so it would be seen only out of equilibrium, as after light or irradiation."], "structure_in_HSE06": {"in_words": "One H lies between the sites, with 4 Mg at 1.86 to 1.87 Å and 4 O at 1.92 to 1.93 Å.", "atoms_as_element_x_y_z_spin": ["H 0.00 0.00 0.00 0.51", "Mg 1.08 1.08 -1.08 0.00", "Mg -1.08 -1.08 -1.07 0.00", "Mg 1.08 -1.08 1.08 0.00", "Mg -1.08 1.07 1.08 0.00", "O 1.11 -1.11 -1.11 0.11", "O -1.12 1.11 -1.11 0.11", "O 1.11 1.11 1.12 0.11", "O -1.11 -1.11 1.11 0.11"]}, "spin_on_all_atoms_by_element": {"HSE06": {"H": 0.51, "Mg": 0.02, "O": 0.47}, "DD-PBE0": {"H": 0.52, "Mg": 0.02, "O": 0.46}, "r²SCAN": {"H": 0.49, "Mg": 0.03, "O": 0.48}, "PBEsol": {"H": 0.46, "Mg": 0.05, "O": 0.49}}, "isotopes": {"¹H": {"I": "1/2", "γ/2π_MHz/T": 42.577, "natural_abundance_percent": 99.9885, "tests_on_radicals": {"with s-like spin": {"all_electron_a_in_HSE06_MHz": 1440, "VASP's_error_percent": {"HSE06": 0, "r²SCAN": 1, "PBEsol": 0}}}}, "¹⁷O": {"I": "5/2", "γ/2π_MHz/T": -5.774, "Q_barn": -0.0256, "natural_abundance_percent": 0.038, "tests_on_radicals": {"with s-like spin": {"all_electron_a_in_HSE06_MHz": -275, "VASP's_error_percent": {"HSE06": 3, "r²SCAN": 15, "PBEsol": 6}}, "with pure p spin": {"all_electron_a_in_HSE06_MHz": -58.8, "VASP's_error_percent": {"HSE06": 5, "r²SCAN": 69, "PBEsol": 19}}, "VASP's_error_in_b_in_HSE06_percent": 2}}, "²⁵Mg": {"I": "5/2", "γ/2π_MHz/T": -2.608, "Q_barn": 0.199, "natural_abundance_percent": 10.0, "tests_on_radicals": {"with s-like spin": {"all_electron_a_in_HSE06_MHz": -177, "VASP's_error_percent": {"HSE06": 0, "r²SCAN": -6, "PBEsol": 0}}, "VASP's_error_in_b_in_HSE06_percent": 1}}}, "about_the_shells": "No symmetry was imposed on the runs. The approximate point group has those of the crystal's operations that keep the nearby atoms within 0.07 Å (0.2 Å in a flexible network, if its bonds match), and the main spins and their couplings within 15%, in HSE06 or on a mesh if one was run. Spins and tensors are averaged over it, since the supercell and its k-point often have less symmetry than the defect. Where they split like nuclei by more than that, the group found is too low. A shell is the nuclei of one element that lie about as far from the defect's middle and whose principal values match within about 5% of the largest, by symmetry or by chance. Its values are their mean, and its place, neighbours and axis are those of one of them. Only the defect's own atoms, those with the most spin and the most strongly coupled are given, and none that lies nearly as close to the defect's image in the next cell. The values are for one frozen structure, whose spin can be gathered on fewer atoms than ESR finds. A real centre that hops or tunnels between like distortions shows their average, and one on another of the host's sites may differ.", "approximate_point_group": "Td", "shells": [{"nucleus": "¹H", "count": 1, "role": "the defect's own and the one with the most spin in HSE06", "place_Å": "0.00 0.00 0.00", "neighbours": "4 Mg at 1.86 to 1.87 Å and 4 O at 1.92 to 1.93 Å", "spin_on_each_atom": {"HSE06": 0.508, "DD-PBE0": 0.522, "r²SCAN": 0.494, "PBEsol": 0.456}, "spin_in_its_sphere_in_HSE06": {"s": 0.31, "p": 0.001}, "isotropic_a_MHz": {"HSE06": 1211, "DD-PBE0": 1250, "r²SCAN": 1215, "PBEsol": 1046}, "axial_b_MHz": {"HSE06": 0.0, "DD-PBE0": 0.0, "r²SCAN": 0.0, "PBEsol": 0.0}, "principal_values_in_HSE06_MHz": [1211, 1211, 1211]}, {"nucleus": "¹⁷O", "count": 4, "place_Å": "1.11 1.11 1.12", "from_the_nearest_atom_with_the_most_spin_Å": 1.93, "neighbours": "1 H at 1.93 Å and 6 Mg at 2.06 to 2.19 Å", "spin_on_each_atom": {"HSE06": 0.112, "DD-PBE0": 0.111, "r²SCAN": 0.114, "PBEsol": 0.115}, "spin_in_its_sphere_in_HSE06": {"s": 0.01, "p": 0.093}, "isotropic_a_MHz": {"HSE06": -86.0, "DD-PBE0": -88.3, "r²SCAN": -90.1, "PBEsol": -81.6}, "core's_part_of_a_in_HSE06_MHz": 14.9, "axial_b_MHz": {"HSE06": -19.0, "DD-PBE0": -19.0, "r²SCAN": -19.4, "PBEsol": -18.3}, "principal_values_in_HSE06_MHz": [-124, -67.0, -67.0], "axis_of_b_in_HSE06": "0.58 0.58 0.58", "quadrupole_coupling_eQVzz/h_MHz": {"HSE06": -0.36, "DD-PBE0": -0.32, "r²SCAN": -0.4, "PBEsol": -0.44}, "η_in_HSE06": 0.0}, {"nucleus": "²⁵Mg", "count": 4, "place_Å": "-1.08 1.07 1.08", "from_the_nearest_atom_with_the_most_spin_Å": 1.87, "neighbours": "1 H at 1.87 Å and 6 O at 2.08 to 2.19 Å", "spin_on_each_atom": {"HSE06": -0.001, "DD-PBE0": -0.002, "r²SCAN": -0.001, "PBEsol": 0.002}, "spin_in_its_sphere_in_HSE06": {"s": -0.001, "d": 0.002}, "isotropic_a_MHz": {"HSE06": 1.98, "DD-PBE0": 2.28, "r²SCAN": 1.62, "PBEsol": 0.12}, "axial_b_MHz": {"HSE06": -0.73, "DD-PBE0": -0.74, "r²SCAN": -0.69, "PBEsol": -0.67}, "principal_values_in_HSE06_MHz": [2.71, 2.71, 0.53], "axis_of_b_in_HSE06": "-0.58 0.58 0.58", "quadrupole_coupling_eQVzz/h_MHz": {"HSE06": -1.28, "DD-PBE0": -1.14, "r²SCAN": -1.53, "PBEsol": -1.41}, "η_in_HSE06": 0.0}, {"nucleus": "²⁵Mg", "count": 12, "place_Å": "-1.06 -1.06 3.17", "from_the_nearest_atom_with_the_most_spin_Å": 3.51, "neighbours": "6 O at 2.06 to 2.11 Å", "spin_on_each_atom": {"HSE06": 0.002, "DD-PBE0": 0.002, "r²SCAN": 0.002, "PBEsol": 0.003}, "isotropic_a_MHz": {"HSE06": -0.59, "DD-PBE0": -0.48, "r²SCAN": -0.67, "PBEsol": -1.17}, "axial_b_MHz": {"HSE06": -0.15, "DD-PBE0": -0.15, "r²SCAN": -0.15, "PBEsol": -0.16}, "principal_values_in_HSE06_MHz": [-0.9, -0.49, -0.39], "axis_of_b_in_HSE06": "0.04 0.04 1.00", "quadrupole_coupling_eQVzz/h_MHz": {"HSE06": -2.33, "DD-PBE0": -2.33, "r²SCAN": -2.41, "PBEsol": -2.14}, "η_in_HSE06": 0.02}], "agreement_between_methods": {"about": "Each is against HSE06. The overlap is 1 − Σ|s − s′|/Σ(|s| + |s′|) over all atoms, and is 1 where their spins are the same. The counts and the mean are over the shells above that have a principal value of 5 MHz or more in HSE06, and the mean is of the changes' sizes, in the principal value whose axis lies nearest to that of HSE06's largest.", "DD-PBE0": {"overlap_of_the_atoms'_spins": 0.99, "shells_with_the_same_sign_of_a": "2 of 2", "same_strongest_shell": true, "mean_change_in_the_largest_principal_value_percent": 3}, "r²SCAN": {"overlap_of_the_atoms'_spins": 0.98, "shells_with_the_same_sign_of_a": "2 of 2", "same_strongest_shell": true, "mean_change_in_the_largest_principal_value_percent": 2}, "PBEsol": {"overlap_of_the_atoms'_spins": 0.95, "shells_with_the_same_sign_of_a": "2 of 2", "same_strongest_shell": true, "mean_change_in_the_largest_principal_value_percent": 9}}, "host_crystal": {"space_group": "Fm-3m", "primitive_cell_Å": ["2.1019 -2.1019 0.0000", "-2.1019 0.0000 -2.1019", "2.1019 2.1019 0.0000"], "supercell_matrix": [[1, 4, 5], [-1, -2, 3], [3, -2, -1]], "nearest_image_Å": 12.6}, "run_times": ["a rough start in PBEsol or PBEsol+U, an HSE06 relaxation, and the couplings in HSE06 and then in the three other methods, in VASP (161 atoms): 3,189 s on 16 vCPUs (AMD EPYC)."]}